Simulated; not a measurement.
{"formula": "V2O3(SeO4)2", "space_group": "C2/c", "property": "phonon spectrum", "method": {"name": "harmonic phonons by finite displacements in r²SCAN", "program": "The DFT code for the forces and phonopy 4.13 for the interpolation, with our own scripts for the force constants and sums", "known_error": "In our tests of r²SCAN on insulators without moments, the highest optical frequency at Γ, without any longitudinal shift, was typically 1.3% from the measured one (91 crystals) and the entropy at 298 K 1.2% (62), with nine in ten within about 6 and 4%, but one soft polar mode was 30% too low."}, "notes": ["The force constants are from frozen waves at 6 distinct wavevectors, on a superlattice that is at least 11 Å across.", "The LO–TO splitting is from Born charges and ε∞ found by perturbation theory with r²SCAN.", "The optical frequencies at Γ are without the shift of the longitudinal modes.", "The sums over the modes are given whether or not the crystal survives to each temperature, and leave out anharmonicity and thermal expansion.", "An instability between the calculated wavevectors could be missed, as could a weak one to a uniform strain.", "The Debye temperature is that of a Debye spectrum with the same mean frequency, and can lie far from the usual one, which rests on the sound waves.", "The dispersion's lines are in the reciprocal axes of the conventional cell, and run from Γ up to the wave that doubles the primitive cell. A point with * is interpolated, which is least sure for the lowest branches, and can make a real mode imaginary. At ζ = 0 the longitudinal modes have their shift for that direction.", "Wavevectors q are in the reciprocal axes of the conventional cell.", "The remaining notes are on the crystal's structure and ground state.", "In our tests on thirteen oxides of pentavalent V, the gap in r²SCAN was from 13% narrower than the measured one to 30% wider, and more often wider."], "structure": {"cell": {"a": 15.398, "b": 5.567, "c": 9.815, "beta": 111.54}, "sites": [["V", "8f", 0.1214, 0.0863, 0.2933], ["Se", "8f", 0.1467, 0.3647, 0.5995], ["O", "4e", 0, 0.1123, 0.25], ["O", "8f", 0.0909, 0.4059, 0.1254], ["O", "8f", 0.0956, 0.1095, 0.6181], ["O", "8f", 0.1474, 0.3634, 0.4306], ["O", "8f", 0.1514, 0.1157, 0.9113], ["O", "8f", 0.2445, 0.151, 0.2805]], "relaxed_in": "r²SCAN", "starting_structure": "a calculated one from the Materials Project"}, "values": {"has_imaginary_modes": false, "highest_frequency_cm-1": 1100, "optical_frequencies_at_gamma_cm-1": [65, 73, 88, 90, 101, 102, 113, 120, 126, 140, 140, 141, 143, 154, 155, 170, 175, 179, 186, 194, 197, 198, 211, 211, 219, 223, 228, 233, 240, 256, 265, 282, 284, 289, 301, 313, 316, 318, 331, 339, 348, 355, 358, 358, 360, 373, 383, 385, 387, 388, 399, 402, 405, 426, 434, 454, 467, 484, 491, 492, 497, 507, 509, 513, 519, 677, 682, 761, 762, 765, 774, 774, 826, 829, 832, 855, 873, 896, 909, 917, 925, 935, 954, 1084, 1088, 1089, 1096], "highest_longitudinal_frequency_at_gamma_cm-1": 1100, "frequencies_at_zone_boundary_cm-1": {"q = (0, 0, 1/2)": [37, 37, 54, 54, 72, 72, 91, 91, 119, 119, 122, 122, 135, 135, 141, 141, 160, 160, 174, 174, 178, 178, 196, 196, 210, 210, 215, 215, 226, 226, 241, 241, 269, 269, 293, 293, 295, 295, 325, 325, 325, 325, 336, 336, 358, 358, 371, 371, 378, 378, 384, 384, 393, 393, 406, 406, 430, 430, 463, 463, 488, 488, 490, 490, 515, 515, 529, 529, 687, 687, 763, 763, 774, 774, 827, 827, 839, 839, 867, 867, 903, 903, 923, 923, 948, 948, 1089, 1089, 1095, 1095], "q = (1, 0, 0)": [45, 46, 66, 71, 73, 77, 95, 101, 111, 120, 121, 123, 124, 142, 143, 149, 158, 161, 162, 172, 179, 184, 189, 190, 201, 203, 204, 214, 217, 221, 241, 254, 254, 275, 276, 289, 290, 292, 306, 314, 319, 323, 334, 344, 346, 351, 374, 375, 375, 383, 384, 388, 397, 412, 416, 422, 425, 431, 475, 482, 485, 491, 492, 497, 498, 506, 527, 536, 687, 758, 763, 766, 769, 776, 815, 825, 833, 836, 867, 893, 911, 914, 932, 940, 943, 954, 1085, 1088, 1092, 1094], "q = (1, 0, 1/2)": [56, 56, 68, 68, 75, 75, 109, 109, 114, 114, 123, 123, 128, 128, 137, 137, 151, 151, 168, 168, 184, 184, 191, 191, 202, 202, 219, 219, 225, 225, 244, 244, 263, 263, 279, 279, 299, 299, 310, 310, 317, 317, 338, 338, 355, 355, 372, 372, 377, 377, 389, 389, 407, 407, 418, 418, 436, 436, 475, 475, 479, 479, 501, 501, 504, 504, 529, 529, 721, 721, 763, 763, 774, 774, 817, 817, 836, 836, 877, 877, 917, 917, 926, 926, 955, 955, 1088, 1088, 1093, 1093], "q = (1/2, 1/2, 1/2)": [57, 71, 82, 83, 96, 105, 111, 114, 115, 119, 121, 130, 136, 144, 146, 156, 159, 172, 175, 181, 184, 187, 192, 194, 201, 215, 220, 223, 223, 225, 230, 248, 260, 271, 284, 288, 290, 292, 304, 312, 313, 328, 347, 350, 355, 356, 364, 373, 377, 383, 385, 388, 388, 399, 406, 409, 413, 422, 463, 470, 483, 488, 491, 497, 503, 507, 527, 527, 687, 708, 764, 766, 773, 774, 792, 818, 819, 827, 863, 870, 891, 901, 939, 943, 949, 952, 1088, 1090, 1094, 1097], "q = (1/2, 1/2, 0)": [68, 68, 72, 75, 104, 106, 107, 112, 121, 124, 129, 133, 137, 142, 152, 153, 157, 163, 165, 173, 180, 187, 192, 194, 201, 205, 211, 217, 234, 234, 246, 248, 252, 269, 277, 285, 294, 295, 308, 321, 323, 324, 347, 351, 354, 356, 365, 365, 377, 377, 381, 384, 397, 400, 401, 412, 417, 438, 463, 472, 481, 482, 491, 499, 505, 505, 522, 530, 687, 706, 764, 767, 774, 774, 794, 809, 825, 832, 864, 867, 891, 907, 926, 934, 958, 963, 1086, 1087, 1096, 1099]}, "dispersion_cm-1": {"(ζ, 0, 0)": {"ζ = 0": [0, 0, 0, 65, 73, 88, 90, 101, 102, 114, 120, 126, 140, 140, 141, 143, 155, 156, 170, 175, 180, 186, 194, 197, 198, 211, 211, 219, 223, 228, 235, 256, 262, 265, 284, 289, 299, 301, 313, 318, 322, 331, 339, 348, 355, 358, 358, 372, 383, 385, 386, 388, 397, 399, 405, 412, 426, 434, 454, 467, 484, 491, 492, 507, 509, 513, 513, 519, 682, 761, 762, 765, 774, 774, 813, 826, 832, 855, 873, 893, 896, 917, 925, 935, 953, 954, 1085, 1088, 1089, 1096], "ζ = 1/2*": [24, 27, 59, 66, 79, 83, 88, 94, 102, 116, 123, 123, 137, 139, 143, 149, 156, 158, 167, 172, 183, 184, 188, 197, 198, 202, 210, 213, 223, 229, 238, 250, 259, 271, 282, 287, 291, 298, 308, 317, 323, 330, 333, 342, 350, 355, 369, 371, 380, 381, 385, 387, 396, 411, 412, 416, 425, 431, 466, 474, 484, 491, 495, 498, 503, 512, 521, 527, 683, 758, 763, 766, 772, 775, 817, 820, 832, 846, 872, 894, 907, 913, 926, 938, 951, 954, 1085, 1088, 1090, 1096], "ζ = 1": [45, 46, 66, 71, 73, 77, 95, 101, 111, 120, 121, 123, 124, 142, 143, 149, 158, 161, 162, 172, 179, 184, 189, 190, 201, 203, 204, 214, 217, 221, 241, 254, 254, 275, 276, 289, 290, 292, 306, 314, 319, 323, 334, 344, 346, 351, 374, 375, 375, 383, 384, 388, 397, 412, 416, 422, 425, 431, 475, 482, 485, 491, 492, 497, 498, 506, 527, 536, 687, 758, 763, 766, 769, 776, 815, 825, 833, 836, 867, 893, 911, 914, 932, 940, 943, 954, 1085, 1088, 1092, 1094]}, "(0, ζ, 0)": {"ζ = 0": [0, 0, 0, 65, 73, 88, 90, 101, 102, 113, 120, 126, 140, 141, 141, 146, 154, 155, 171, 175, 179, 186, 194, 198, 198, 211, 211, 219, 223, 228, 233, 240, 258, 265, 282, 284, 289, 301, 313, 316, 331, 339, 342, 348, 355, 358, 360, 365, 373, 383, 387, 388, 394, 402, 405, 415, 426, 434, 454, 480, 484, 491, 492, 497, 507, 513, 519, 527, 677, 682, 761, 762, 774, 774, 782, 829, 832, 852, 855, 880, 896, 909, 917, 935, 954, 961, 1084, 1088, 1096, 1100], "ζ = 1/2*": [59, 71, 75, 92, 97, 104, 110, 112, 118, 122, 123, 134, 135, 142, 153, 156, 158, 165, 165, 177, 178, 187, 193, 193, 199, 202, 211, 219, 232, 234, 241, 248, 254, 273, 277, 289, 291, 294, 310, 320, 322, 330, 343, 352, 354, 358, 362, 364, 373, 374, 390, 390, 390, 393, 401, 413, 427, 428, 462, 477, 481, 485, 491, 496, 501, 506, 524, 531, 683, 709, 764, 766, 773, 774, 790, 813, 825, 830, 861, 874, 887, 907, 925, 936, 957, 964, 1086, 1087, 1096, 1099], "ζ = 1": [45, 46, 66, 71, 73, 77, 95, 101, 111, 120, 121, 123, 124, 142, 143, 149, 158, 161, 162, 172, 179, 184, 189, 190, 201, 203, 204, 214, 217, 221, 241, 254, 254, 275, 276, 289, 290, 292, 306, 314, 319, 323, 334, 344, 346, 351, 374, 375, 375, 383, 384, 388, 397, 412, 416, 422, 425, 431, 475, 482, 485, 491, 492, 497, 498, 506, 527, 536, 687, 758, 763, 766, 769, 776, 815, 825, 833, 836, 867, 893, 911, 914, 932, 940, 943, 954, 1085, 1088, 1092, 1094]}, "(0, 0, ζ)": {"ζ = 0": [0, 0, 0, 65, 73, 88, 90, 101, 103, 113, 120, 126, 140, 140, 141, 143, 154, 155, 170, 175, 186, 188, 194, 197, 198, 211, 219, 221, 223, 228, 234, 256, 265, 276, 284, 289, 293, 301, 313, 318, 331, 338, 339, 348, 355, 358, 358, 361, 373, 383, 385, 388, 388, 399, 405, 409, 426, 434, 454, 467, 484, 492, 494, 507, 509, 513, 519, 534, 682, 693, 762, 765, 774, 774, 826, 828, 832, 851, 855, 873, 896, 916, 917, 925, 939, 954, 1088, 1089, 1095, 1096], "ζ = 1/4*": [23, 23, 32, 65, 68, 89, 90, 92, 113, 114, 118, 129, 132, 134, 142, 150, 159, 161, 163, 171, 184, 186, 197, 197, 203, 211, 214, 219, 223, 229, 236, 250, 267, 273, 288, 290, 296, 299, 314, 320, 329, 337, 337, 340, 355, 359, 366, 367, 374, 381, 385, 385, 390, 399, 404, 408, 427, 433, 457, 467, 485, 490, 493, 496, 512, 518, 521, 533, 683, 691, 762, 764, 774, 774, 826, 828, 834, 845, 861, 871, 898, 909, 920, 924, 942, 953, 1089, 1089, 1095, 1096], "ζ = 1/2": [37, 37, 54, 54, 72, 72, 91, 91, 119, 119, 122, 122, 135, 135, 141, 141, 160, 160, 174, 174, 178, 178, 196, 196, 210, 210, 215, 215, 226, 226, 241, 241, 269, 269, 293, 293, 295, 295, 325, 325, 325, 325, 336, 336, 358, 358, 371, 371, 378, 378, 384, 384, 393, 393, 406, 406, 430, 430, 463, 463, 488, 488, 490, 490, 515, 515, 529, 529, 687, 687, 763, 763, 774, 774, 827, 827, 839, 839, 867, 867, 903, 903, 923, 923, 948, 948, 1089, 1089, 1095, 1095]}}, "density_of_states": {"bin_width_cm-1": 100, "percent_of_modes": [7, 20, 15, 17, 12, 5, 1, 6, 7, 6, 4, 0]}, "mean_frequency_cm-1": 426, "mean_frequency_by_element_cm-1": {"V": 349, "Se": 334, "O": 457}, "debye_temperature_of_the_mean_frequency_K": 818, "widest_gap_cm-1": 136, "branch_groups": [{"branches": 58, "range_cm-1": [0, 441], "kinetic_energy_percent": {"O": 70, "Se": 15, "V": 15}}, {"branches": 10, "range_cm-1": [454, 538], "kinetic_energy_percent": {"O": 69, "V": 22}}, {"branches": 6, "range_cm-1": [674, 776], "kinetic_energy_percent": {"O": 82, "Se": 16}}, {"branches": 12, "range_cm-1": [782, 965], "kinetic_energy_percent": {"O": 87, "Se": 11}}, {"branches": 4, "range_cm-1": [1084, 1100], "kinetic_energy_percent": {"O": 77, "V": 23}}], "zero_point_energy_meV_per_atom": 79.3, "vibrational_free_energy_meV_per_atom": {"50 K": 79, "100 K": 78, "200 K": 69, "298 K": 53, "600 K": -28, "1000 K": -188}, "vibrational_entropy_J_per_K_mol_atoms": {"50 K": 1.3, "100 K": 4.7, "200 K": 12.0, "298 K": 18.3, "600 K": 32.4, "1000 K": 44.3}, "isochoric_heat_capacity_J_per_K_mol_atoms": {"50 K": 2.8, "100 K": 7.4, "200 K": 13.9, "298 K": 17.6, "600 K": 22.3, "1000 K": 23.9}, "isochoric_specific_heat_at_298_K_J_per_g_K": 0.604, "mean_on_site_force_constant_N_per_m": {"V": 591, "Se": 878, "O": 278}, "rms_displacement_along_one_axis_at_298_K_Å": {"V": 0.09, "Se": 0.083, "O": 0.112}, "rms_displacement_along_one_axis_at_0_K_Å": {"V": 0.042, "Se": 0.036, "O": 0.062}, "rms_displacement_by_axis_at_298_K_Å": {"V": {"a": 0.079, "b": 0.089, "c": 0.096}, "Se": {"a": 0.076, "b": 0.083, "c": 0.085}, "O": {"a": 0.111, "b": 0.11, "c": 0.112}}}, "ground_state": {"method": "r²SCAN", "program": "dft", "energy_above_hull_meV_per_atom": 28, "magnetic_order": "none"}, "notes_on_the_results": {"notes": ["The zone's boundary is listed only where a wave doubles the cell. The softest mode there has 43% of its kinetic energy on O, 37% on Se and 20% on V. O moves furthest."]}, "run_times": {"this_property": ["r²SCAN single point, 206 runs: from 17 s (30 atoms, 80 k-points) to 82 s (60 atoms, 40 k-points) on 16 vCPUs (AMD EPYC), summing to 2.4 h.", "r²SCAN DFPT permittivity and Born charges with their ground state (30 atoms, 36 k-points, further k-points of its own for the field's response): 69 s on 4 vCPUs (Intel Xeon 6975P-C).", "phonopy, phonon spectrum and thermal properties from given force constants (30 atoms): 38 s on 4 vCPUs (Intel Xeon).", "phonopy, phonon density of states from given force constants (30 atoms): 14 s on 4 vCPUs (Intel Xeon).", "phonopy, phonon dispersion from given force constants (30 atoms): 2 s on 4 vCPUs (Intel Xeon).", "Together these used 39 vCPU-hours."]}}